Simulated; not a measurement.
{"formula": "Eu2GeB2O8", "space_group": "Pbcn", "property": "a calculation that gave no result", "of": {"calculation": "magnetocrystalline anisotropy", "settings": {"functional": "r2SCAN", "self-consistent": true}}, "method": {"name": "magnetocrystalline anisotropy, for the crystal as relaxed in r²SCAN", "program": "dft"}, "notes": ["The remaining notes are on the crystal's structure and ground state.", "r²SCAN puts Eu's filled 4f levels too high, which narrows the gap of a compound of divalent Eu or closes it, and its volume can be 5% too small. It also binds trivalent Eu too weakly, by about 0.6 eV for each Eu atom beyond its usual error, in our test against measurement.", "Beside the open 4f shell of trivalent Ce, Eu or Yb, the gap in r²SCAN usually opens at the 4f levels, and was 4 to 8 times too narrow in our tests on five oxides.", "r²SCAN can choose the wrong magnetic order, or give one to a crystal that really has none."], "caution": "The crystal's structure or ground state is in some doubt; see the notes after the results.", "structure": {"cell": {"a": 13.538, "b": 4.449, "c": 9.417}, "sites": [["Eu", "8d", 0.1405, 0.036, 0.0273], ["Ge", "4c", 0, 0.5769, 0.25], ["B", "8d", 0.2007, 0.4681, 0.2954], ["O", "8d", 0.0049, 0.2036, 0.9012], ["O", "8d", 0.1064, 0.3457, 0.2339], ["O", "8d", 0.1938, 0.4624, 0.4481], ["O", "8d", 0.2172, 0.2221, 0.74]], "relaxed_in": "r²SCAN", "starting_structure": "a measured one from the Crystallography Open Database"}, "ground_state": {"method": "r²SCAN", "program": "dft", "energy_above_hull_meV_per_atom": 9, "magnetic_order": "ferromagnetic"}, "notes_on_the_results": {"notes": ["The anisotropy is not settled, since the spins' response to spin–orbit coupling comes out unstable. An unstable response may be the method's fault, or the calculated collinear order may be no minimum.", "The remaining notes are on the crystal's structure and ground state.", "Its Eu has a moment of about 6 μB, which marks it as trivalent, or nearly so. The real trivalent ion has no moment in its ground state, since its orbital moment, which is left out here, cancels its spin. r²SCAN also puts its one empty majority-spin 4f level at or just above the Fermi level, which closes any real gap or makes it far too narrow."]}, "run_times": {"this_calculation": ["r²SCAN single point with force-theorem magnetic anisotropy, stopped by an error, 3 runs (52 atoms, 30 k-points, spin-polarised): 2.3 to 8.0 min each on 16 vCPUs (AMD EPYC), summing to 14 min."]}}